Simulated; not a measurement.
{"formula": "Sc2S3", "space_group": "C2/m", "property": "self-trapping of a carrier as a small polaron", "of": {"carrier": "electron"}, "method": {"name": "r²SCAN supercell at one k-point, searched from several distortions in PBEsol, with the carrier's self-interaction avoided by taking its energy from an orbital of the distorted, neutral cell and its forces from a run with a twentieth of it", "program": "VASP 6.6.1, with our DFT code for the permittivities", "known_error": "In 34 cases in oxides and halides, of which only three were free holes, it agreed with measurement on whether a carrier traps itself."}, "notes": ["A starting distortion around a single atom was calculated for Sc, and for no other element.", "Only a few of the crystal's bonds and sites were distorted, so a trap elsewhere isn't ruled out.", "The remaining notes are on the crystal's structure and ground state.", "The gap in r²SCAN is typically 20 to 30% too narrow, by our tests."], "caution": "Some of these results are doubtful; see the notes after them.", "values": {"trapping_energy_eV": 0.0}, "structure": {"cell": {"a": 6.404, "b": 11.076, "c": 6.37, "beta": 109.55}, "sites": [["Sc", "2a", 0, 0, 0], ["Sc", "2d", 0, 0.5, 0.5], ["Sc", "4g", 0, 0.3328, 0], ["S", "4i", 0.2622, 0, 0.7556], ["S", "8j", 0.2487, 0.338, 0.7595]], "relaxed_in": "r²SCAN", "starting_structure": "a calculated one from the Materials Project"}, "ground_state": {"method": "r²SCAN", "program": "our DFT code", "energy_above_hull_meV_per_atom": 0, "magnetic_order": "none"}, "notes_on_the_results": {"notes": ["The supercell has 50 atoms, and its images lie 10.4 Å apart. In that cell, at one mean-value k-point, away from Γ, VASP relaxed four starting distortions with PBEsol, in which none bound the electron, and then the likeliest of them with r²SCAN. In r²SCAN, at that k-point, the undistorted cell's lowest empty orbital is 93% on Sc and 7% on S, counting only what lies within spheres about the atoms, which would miss much of it if it is s-like.", "No self-trapped electron was found. From the likeliest starting structure it spread too far to count as localised in both functionals, even when the forces that it exerts on the atoms were artificially increased. So the trapping energy is given as 0. A large polaron, wider than the cell, isn't ruled out.", "Another form of this crystal is 4 meV per atom lower, so this one may be unstable to a distortion that this supercell can't hold."]}, "run_times": {"this_property": ["Our DFT code, r²SCAN single point (10 atoms, 36 k-points): 8 s on 4 vCPUs (AMD EPYC).", "Our DFT code, r²SCAN DFPT Γ-point phonons, permittivity and Born charges with their ground state (10 atoms, 80 k-points, further k-points of its own for the field's response): 44 s on 16 vCPUs (AMD EPYC)."]}}